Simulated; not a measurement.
{"material": "amorphous SiO₂/largely crystalline HfO₂ with an oxide layer of 75% Zr and 25% B", "family": "dipole layers between amorphous silica and largely crystalline hafnia", "design": {"dopant": "B", "codopant": "Zr", "share": 75}, "added_cations_1e14_per_cm2": {"B": 1.81, "Zr": 5.44}, "method": "Learned potentials made this structure. NEP89 quenched the two films, and PET-MAD relaxed them, and then, with every mass set to 25 u, melted the middle of the stack at 5000 K, held it at 3200 K for 4.5 ps, cooled it to 1400 K in 9 ps and then to 100 K, and relaxed it. r²SCAN at 500 eV (PAW, Γ point, dipole correction) then relaxed it for up to 12 steps, towards 0.12 eV/Å. Atoms tagged 0 stayed where the potentials put them, and those tagged 2 moved as one body. The undoped stacks' and crystalline oxides' values were calculated beforehand in the DFT code, with the same PAW files. A threshold shift is the vacuum step of a blank, which is the same stack with a layer of HfO₂, less this stack's.", "check_against_measurements": "This method missed its check: for six elements, differences between mean shifts were 0.32 V off, where 0.25 was allowed and predicting no change gives 0.44. That supports a large change's direction, and not its size. The other quantities are unchecked. No measured shift was compared for B. No measured shift was compared for Zr.", "limits": "There is no silicon channel, gate metal or fixed charge, and the layer was put at the interface by hand. The potentials have no explicit long-range electrostatics. PET-MAD's energies favour large dipoles more than r²SCAN's do, so it probably exaggerates differences between layers. The slab's free faces can set its gap. The melt's height is fixed by an assumed volume for each oxide, which the added thickness mostly repeats.", "note": "This is one small glass. Its step scatters from glass to glass by 0.6 to 1.2 V, depending on the layer, so only the mean of many is a prediction. A state's shares are as the DFT code divides it among the atoms, and another division would give other shares.", "zero_of_the_shifts": "The blank only adds HfO₂ to HfO₂, which should shift nothing, yet its vacuum step lies 0.26 ± 0.05 V from that of the stack with no layer, for an unknown cause. So the zero of these shifts is unsure by about that much, and those from the blank were mostly more negative than the measured ones. This layer's mean shift is negative from the blank and positive from the stack with no layer, so the calculation doesn't show which way it moves a threshold.", "threshold_shift_of_all_cells_V": {"mean": -0.106, "standard_error": 0.074, "cells": 128, "mean_from_the_stack_with_no_layer": 0.158}, "r2SCAN": {"vacuum_step_hafnia_less_silica_eV": -0.366, "slab_gap_eV": 4.011, "highest_filled_state_shares": {"O": 0.95, "Si": 0.0, "Hf": 0.05, "Zr": 0.0, "B": 0.0}, "lowest_empty_state_shares": {"O": 0.35, "Si": 0.01, "Hf": 0.11, "Zr": 0.53, "B": 0.0}, "threshold_shift_V": -1.424, "largest_force_left_eV_per_angstrom": 0.103, "dopants": {"B": {"effective_coordination_number": 3.43, "oxygen_bond_angstrom": 1.426, "share_of_its_oxygens_on_Si": 0.14, "share_of_its_oxygens_on_Hf": 0.86}, "Zr": {"effective_coordination_number": 4.95, "oxygen_bond_angstrom": 2.057, "share_of_its_oxygens_on_Si": 0.25, "share_of_its_oxygens_on_Hf": 0.62}}, "Si_O_Si_bridges": 45, "oxygens_on_one_Si": 6, "O_O_bonds": 0}, "structure_from_the_learned_potentials": {"cell_angstrom": [10.5, 10.5, 29.0], "elements": "O O Si O Si O Si O O O O Si O Si O O Si O O O O O O Si O O O O Si O O O Si Si Si O O Si O O Si O Si O O Si Si O O Si O Si Si O Si Si O O O O O O O O O O O Si O O Si Si Hf O O Hf O Hf Hf O O O O O O Hf O Hf O O O O O Hf Hf O Hf Hf O O Hf Hf O O Hf Hf Hf O O Hf O Hf O O O O O O Hf Hf O O O Hf O Hf O O O O O O O O O O O O Hf O O O Hf Hf O Zr O Zr O B O O O Zr O O O Zr B O Zr O O O Zr O O", "tags": "11100011000100101010111111001111011110100100110001010000101110011011010122222211221222221121222212211121121121211122221212121121112111112112112111111111111111111111111", "positions_angstrom": [[6.612, 3.435, 10.557], [3.435, 5.54, 10.168], [0.704, 7.494, 11.22], [10.055, 2.446, 8.972], [4.059, 4.326, 6.022], [10.076, 6.903, 7.814], [3.326, 5.959, 11.759], [7.515, 2.414, 12.721], [9.13, 8.247, 5.936], [6.52, 6.773, 7.777], [8.006, 0.011, 5.868], [5.001, 9.59, 10.745], [5.602, 4.932, 5.957], [1.937, 6.441, 5.714], [1.284, 7.453, 9.729], [5.473, 0.71, 6.605], [6.252, 6.455, 13.008], [7.048, 4.171, 8.009], [7.361, 7.393, 12.233], [9.766, 10.467, 7.721], [1.655, 7.391, 17.664], [5.497, 8.3, 9.841], [4.343, 0.309, 9.885], [3.27, 1.416, 9.468], [3.562, 3.013, 9.72], [9.781, 6.683, 11.338], [3.003, 5.303, 5.176], [2.064, 6.485, 7.34], [9.855, 10.309, 11.64], [6.711, 4.922, 12.788], [1.33, 4.403, 9.01], [4.723, 6.572, 12.368], [3.913, 1.186, 6.449], [8.219, 6.958, 10.926], [7.5, 4.4, 9.591], [6.398, 9.723, 14.38], [1.998, 6.921, 12.052], [9.46, 9.825, 6.23], [7.209, 5.866, 10.23], [7.665, 1.368, 8.062], [1.809, 9.397, 5.972], [8.166, 8.051, 9.729], [6.841, 5.403, 6.954], [6.835, 9.361, 7.981], [9.17, 0.354, 10.255], [0.054, 3.731, 9.757], [6.793, 7.977, 8.836], [0.389, 10.054, 5.447], [3.007, 0.001, 5.739], [3.434, 3.221, 13.228], [3.948, 2.685, 5.73], [2.986, 4.401, 9.05], [1.074, 7.456, 8.175], [0.328, 6.162, 5.41], [9.141, 1.09, 8.737], [9.542, 6.713, 6.288], [2.594, 2.037, 12.527], [3.537, 4.511, 7.503], [1.376, 4.614, 16.02], [4.993, 2.947, 12.838], [9.129, 4.491, 9.803], [3.166, 1.264, 7.894], [1.465, 8.93, 7.535], [0.616, 3.322, 11.228], [6.296, 10.327, 11.378], [2.218, 7.992, 5.21], [0.337, 9.026, 11.559], [6.438, 3.461, 12.202], [8.254, 5.712, 6.174], [1.845, 1.146, 10.21], [6.946, 0.243, 7.111], [1.327, 1.896, 11.553], [9.833, 8.78, 23.386], [2.829, 2.283, 21.817], [8.078, 4.687, 23.813], [8.082, 0.873, 22.298], [9.828, 2.285, 21.814], [4.58, 0.873, 22.301], [7.968, 4.857, 18.271], [8.074, 0.942, 20.199], [2.83, 7.531, 21.801], [1.081, 9.925, 23.818], [8.053, 8.637, 19.925], [8.084, 9.929, 23.819], [9.832, 5.004, 21.998], [6.332, 8.782, 23.39], [6.33, 10.258, 22.009], [1.083, 6.119, 22.281], [8.16, 3.436, 19.697], [4.816, 2.203, 16.405], [4.578, 9.929, 23.824], [0.241, 0.986, 12.295], [9.836, 7.531, 21.798], [2.832, 3.536, 23.399], [6.331, 3.54, 23.394], [8.079, 2.243, 23.77], [4.253, 3.803, 17.566], [9.83, 3.538, 23.396], [9.833, 10.258, 22.002], [0.388, 3.755, 18.897], [5.988, 0.55, 16.137], [9.889, 2.316, 19.708], [4.582, 2.241, 23.774], [9.465, 1.229, 18.044], [6.328, 7.45, 19.587], [1.081, 0.872, 22.296], [2.754, 0.752, 19.313], [6.789, 1.173, 17.95], [1.081, 7.483, 23.757], [9.687, 7.441, 19.624], [1.082, 4.681, 23.814], [1.043, 5.316, 17.865], [2.873, 2.288, 17.967], [4.608, 1.281, 20.085], [6.331, 5.005, 21.993], [8.084, 7.489, 23.752], [6.326, 2.284, 21.814], [2.833, 5.002, 22.0], [2.953, 7.212, 19.416], [8.082, 6.122, 22.279], [3.002, 4.652, 12.661], [4.583, 4.686, 23.815], [8.028, 6.174, 20.099], [2.831, 8.78, 23.389], [1.001, 1.036, 20.178], [8.081, 10.097, 18.562], [1.077, 2.238, 23.771], [4.655, 6.46, 20.206], [6.483, 6.848, 14.548], [4.304, 0.52, 14.698], [6.333, 7.534, 21.8], [3.431, 9.275, 19.347], [1.066, 6.55, 20.058], [2.859, 3.136, 14.792], [1.796, 0.022, 17.59], [2.015, 9.858, 15.079], [4.585, 7.488, 23.752], [4.542, 7.787, 17.965], [6.424, 2.171, 19.678], [2.831, 10.256, 22.005], [9.631, 6.085, 18.093], [4.42, 10.19, 17.276], [4.582, 6.12, 22.279], [9.349, 1.944, 16.206], [2.982, 5.24, 18.471], [0.765, 8.945, 16.636], [6.75, 6.436, 17.796], [2.888, 1.033, 16.174], [3.978, 9.233, 11.95], [1.619, 3.435, 15.446], [7.383, 9.379, 16.747], [4.649, 5.068, 16.129], [5.888, 3.865, 18.661], [3.618, 9.307, 13.948], [8.783, 9.974, 12.858], [9.902, 7.897, 15.48], [7.74, 1.238, 15.176], [7.053, 0.512, 13.002], [4.597, 9.228, 18.357], [3.971, 7.823, 15.08], [8.534, 9.194, 15.073], [5.889, 9.358, 19.041], [8.601, 3.692, 16.791], [9.922, 8.994, 18.309], [5.311, 6.848, 16.202], [0.864, 2.3, 15.634], [9.884, 10.418, 15.812]]}, "structure_after_r2SCAN": {"cell_angstrom": [10.5, 10.5, 29.0], "elements": "O O Si O Si O Si O O O O Si O Si O O Si O O O O O O Si O O O O Si O O O Si Si Si O O Si O O Si O Si O O Si Si O O Si O Si Si O Si Si O O O O O O O O O O O Si O O Si Si Hf O O Hf O Hf Hf O O O O O O Hf O Hf O O O O O Hf Hf O Hf Hf O O Hf Hf O O Hf Hf Hf O O Hf O Hf O O O O O O Hf Hf O O O Hf O Hf O O O O O O O O O O O O Hf O O O Hf Hf O Zr O Zr O B O O O Zr O O O Zr B O Zr O O O Zr O O", "tags": "11100011000100101010111111001111011110100100110001010000101110011011010122222211221222221121222212211121121121211122221212121121112111112112112111111111111111111111111", "positions_angstrom": [[6.636, 3.407, 10.518], [3.482, 5.504, 10.16], [0.806, 7.477, 11.207], [10.055, 2.446, 8.972], [4.059, 4.326, 6.022], [10.076, 6.903, 7.814], [3.412, 5.9, 11.753], [7.58, 2.279, 12.599], [9.13, 8.247, 5.936], [6.52, 6.773, 7.777], [8.006, 0.011, 5.868], [4.968, 9.539, 10.664], [5.602, 4.932, 5.957], [1.937, 6.441, 5.714], [1.362, 7.407, 9.713], [5.473, 0.71, 6.605], [6.364, 6.346, 12.956], [7.048, 4.171, 8.009], [7.489, 7.312, 12.238], [9.766, 10.467, 7.721], [1.545, 7.012, 17.408], [5.471, 8.244, 9.779], [4.312, 0.286, 9.852], [3.244, 1.398, 9.465], [3.553, 2.988, 9.722], [9.867, 6.686, 11.297], [3.003, 5.303, 5.176], [2.064, 6.485, 7.34], [9.902, 10.248, 11.591], [6.788, 4.805, 12.767], [1.347, 4.394, 9.01], [4.846, 6.506, 12.305], [3.913, 1.186, 6.449], [8.302, 6.931, 10.883], [7.52, 4.39, 9.582], [6.228, 9.468, 14.08], [2.086, 6.876, 12.049], [9.46, 9.825, 6.23], [7.244, 5.857, 10.223], [7.665, 1.368, 8.062], [1.809, 9.397, 5.972], [8.181, 8.043, 9.711], [6.841, 5.403, 6.954], [6.835, 9.361, 7.981], [9.199, 0.329, 10.228], [0.066, 3.727, 9.75], [6.793, 7.977, 8.836], [0.389, 10.054, 5.447], [3.007, 0.001, 5.739], [3.492, 3.124, 13.18], [3.948, 2.685, 5.73], [3.0, 4.379, 9.052], [1.074, 7.456, 8.175], [0.328, 6.162, 5.41], [9.141, 1.09, 8.737], [9.542, 6.713, 6.288], [2.638, 2.011, 12.391], [3.537, 4.511, 7.503], [1.158, 4.248, 15.752], [5.051, 2.835, 12.8], [9.151, 4.506, 9.778], [3.166, 1.264, 7.894], [1.465, 8.93, 7.535], [0.606, 3.306, 11.222], [6.272, 10.251, 11.278], [2.218, 7.992, 5.21], [0.461, 9.022, 11.495], [6.496, 3.348, 12.166], [8.254, 5.712, 6.174], [1.792, 1.127, 10.151], [6.946, 0.243, 7.111], [1.31, 1.867, 11.516], [9.773, 8.301, 23.102], [2.769, 1.804, 21.533], [8.018, 4.208, 23.528], [8.022, 0.393, 22.013], [9.767, 1.806, 21.53], [4.52, 0.393, 22.016], [7.916, 4.404, 18.023], [8.019, 0.48, 19.912], [2.769, 7.051, 21.516], [1.021, 9.445, 23.534], [7.986, 8.194, 19.653], [8.024, 9.45, 23.534], [9.771, 4.524, 21.714], [6.272, 8.302, 23.106], [6.27, 9.778, 21.724], [1.022, 5.639, 21.996], [8.114, 2.979, 19.421], [4.776, 1.836, 16.205], [4.518, 9.449, 23.539], [0.232, 0.956, 12.278], [9.776, 7.052, 21.514], [2.771, 3.057, 23.114], [6.27, 3.06, 23.11], [8.019, 1.764, 23.485], [4.219, 3.434, 17.29], [9.769, 3.058, 23.112], [9.772, 9.778, 21.718], [0.319, 3.316, 18.615], [5.881, 0.17, 15.912], [9.838, 1.855, 19.423], [4.522, 1.762, 23.49], [9.4, 0.786, 17.752], [6.268, 7.014, 19.357], [1.021, 0.392, 22.012], [2.707, 0.35, 19.045], [6.735, 0.736, 17.693], [1.021, 7.003, 23.472], [9.621, 7.013, 19.35], [1.021, 4.202, 23.53], [0.946, 4.916, 17.619], [2.806, 1.911, 17.718], [4.564, 0.836, 19.804], [6.271, 4.525, 21.708], [8.024, 7.009, 23.467], [6.266, 1.804, 21.529], [2.773, 4.522, 21.716], [2.879, 6.79, 19.154], [8.022, 5.642, 21.994], [3.114, 4.6, 12.67], [4.522, 4.206, 23.53], [7.976, 5.726, 19.839], [2.77, 8.3, 23.104], [0.94, 0.58, 19.898], [8.004, 9.644, 18.274], [1.016, 1.759, 23.487], [4.579, 6.011, 19.919], [6.669, 6.752, 14.49], [4.183, 0.242, 14.493], [6.273, 7.055, 21.515], [3.363, 8.859, 19.094], [0.997, 6.083, 19.766], [2.856, 2.916, 14.704], [1.704, -0.361, 17.338], [1.987, 9.435, 14.86], [4.524, 7.008, 23.467], [4.452, 7.376, 17.709], [6.369, 1.734, 19.409], [2.771, 9.776, 21.72], [9.546, 5.669, 17.826], [4.339, 9.789, 17.043], [4.521, 5.641, 21.995], [9.303, 1.51, 15.934], [2.907, 4.849, 18.151], [0.672, 8.56, 16.358], [6.712, 6.016, 17.583], [2.776, 0.682, 15.946], [3.9, 9.086, 11.773], [1.54, 3.088, 15.238], [7.27, 8.937, 16.442], [4.727, 4.697, 15.864], [5.834, 3.439, 18.405], [3.656, 8.974, 13.775], [8.798, 9.783, 12.709], [9.848, 7.44, 15.194], [7.597, 0.962, 14.966], [7.099, 0.364, 12.915], [4.522, 8.819, 18.115], [4.027, 7.436, 14.85], [8.392, 8.612, 14.783], [5.825, 8.917, 18.773], [8.57, 3.255, 16.54], [9.827, 8.564, 18.026], [5.316, 6.501, 16.038], [0.859, 1.894, 15.376], [9.716, 9.962, 15.5]]}, "run_times": ["melt and quench of 2 cells with the learned potential PET-MAD, 64 runs (167 atoms): 2,121 to 6,222 s each on 4 vCPUs (AMD EPYC, Intel Xeon).", "r²SCAN relaxation, 128 runs (167 atoms): 126 to 1,137 s each on 16 vCPUs (AMD EPYC, Intel Xeon).", "HSE06 single point, 4 runs (167 atoms): 639 to 1,405 s each on 16 vCPUs (AMD EPYC, Intel Xeon)."]}